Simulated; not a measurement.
{"formula": "AgCd2GaS4", "space_group": "Pmn2_1", "property": "point defect", "of": {"defect": "Ga vacancy"}, "method": {"name": "HSE06 supercell at one k-point, with the atoms held where r²SCAN left them after a search in PBEsol, and corrected for its size", "program": "VASP 6.6.1, with our DFT code for the band gap and the permittivities, and pydefect 0.10.1 for the correction", "known_error": "This sort of defect wasn't checked systematically, but donors' levels deeper than 0.1 eV were 0.3 eV from measured ones on average, and anion vacancies' 0.5 eV."}, "notes": ["Charges from +3 to −3 were calculated, in a supercell of 48 atoms whose images lie 9.6 Å apart. There, at one mean-value k-point, away from Γ, VASP relaxed 48 defect structures with PBEsol, and then, with r²SCAN, the best at each charge that the defect held. A relaxation stops, often at its first step in the second functional, once it is predicted to gain under 4 meV more in the first or 8 meV in the second, and that gain is counted. One that runs out of steps may have up to 50 meV left. The size correction (after Kumagai and Oba) uses a static permittivity of 8.8 to 9.2 by axis.", "Only the nearest neighbours are listed, so longer bonds may be left out.", "The remaining notes are on the crystal's structure and ground state.", "r²SCAN puts Cu's and Ag's filled d levels too high, so such a compound's gap is typically 0.6 to 1.1 eV too narrow, and can close."], "caution": "Some of these results are doubtful; see the notes after them.", "values": {"host_band_gap_eV": 2.22, "stable_charges": null, "transition_levels": [{"charges": "+3/+1", "above_valence_band_eV": 0.36, "below_conduction_band_eV": 1.86}, {"charges": "+1/-1", "above_valence_band_eV": 1.16, "below_conduction_band_eV": 1.06}, {"charges": "-1/-3", "above_valence_band_eV": null, "below_conduction_band_eV": null}]}, "structure": {"cell": {"a": 8.178, "b": 6.926, "c": 6.631}, "sites": [["Ag", "2a", 0, 0.1596, 0], ["Cd", "4b", 0.2472, 0.3239, 0.496], ["Ga", "2a", 0, 0.8228, 0.4998], ["S", "2a", 0, 0.1338, 0.6146], ["S", "2a", 0, 0.8201, 0.1557], ["S", "4b", 0.2324, 0.6749, 0.6125]], "relaxed_in": "r²SCAN", "starting_structure": "a measured one from the Crystallography Open Database"}, "ground_state": {"method": "r²SCAN", "program": "our DFT code", "energy_above_hull_meV_per_atom": 0, "magnetic_order": "none"}, "notes_on_the_results": {"notes": ["VASP then ran HSE06 on eight of the defect's structures and on the perfect cell, with the atoms held. Those are the states that were stable in r²SCAN or might become so, and the hybrid hasn't tested any other charge. The valence-band top is the perfect cell's highest level, moved by r²SCAN's step from its k-point to the true top, and the gap of 2.2 eV is HSE06's by our DFT code.", "A hybrid can put a charge's structures and spins in another order than r²SCAN does, and tends to favour bonds between anions. So any other one that r²SCAN had relaxed was to be repeated too, if by r²SCAN's differences of energy it would come within 0.2 eV of being stable in HSE06, or within 0.8 eV where it has more such bonds than r²SCAN's choice. That added two runs, at a charge of +2 and +1, but none of them changes the stable states.", "The level (+3/+1) lies 0.36 eV above the valence-band top and 1.86 eV below the conduction-band bottom. It takes more than one electron at once (negative U), and there the charge +2 lies 0.10 eV higher. (+1/−1) lies 1.16 eV above the valence-band top and 1.06 eV below the conduction-band bottom. It takes more than one electron at once (negative U), and there the charge 0 lies 0.31 eV higher.", "At a charge of −3, its 4 nearest S (at first 2.28 Å away) move about 0.1 Å inwards. At a charge of −1, its 4 nearest S (at first 2.28 Å away) move by 0.1 to 0.5 Å inwards, and two S have formed a bond of 2.09 Å. At a charge of +1, one S atom nearby moves 1.9 Å towards the site, and then has 2 S at 2.06 to 2.10 Å. At a charge of +3, one S atom nearby moves 1.9 Å, into the empty site, and then has 2 S at 1.98 to 2.10 Å, while one other S atom moves 1.7 Å towards the site, and 4 atoms have between them formed 3 S–S bonds of 1.98 to 2.11 Å.", "At a charge of −1 at least one starting structure didn't settle, or rearranged the whole cell, and is left out. At a charge of −1 or above, the vacancy's holes can bond the anions around it in many ways. So further starting structures brought those anions together, or moved one towards the empty site. The most promising new structures, if any, were also relaxed in r²SCAN, and count where it finds them clearly lower. A still lower one isn't ruled out.", "The study in r²SCAN has these doubts, which the hybrid hasn't tested. With the Fermi level at the conduction-band bottom, Cd on Ga's site and a distant vacancy of Cd together cost 1.5 eV less, so there this vacancy may turn into such a pair.", "Separate calculations, on this crystal or similar ones, suggest that, at a charge of −2 or −3, the vacancy may have a lower structure than this search found, in which an atom of another element has left its own site for the empty one. So the values that this is estimated to change most aren't given, and others may be off by some tenths of an eV. The other values and notes are for the structures that were found, which may persist behind a barrier that wasn't calculated."]}, "run_times": {"this_property": ["Our DFT code, r²SCAN single point (16 atoms, 36 k-points): 11 s on 4 vCPUs (AMD EPYC).", "Our DFT code, HSE06 single point (16 atoms, 36 k-points): 1.9 min on 16 vCPUs (AMD EPYC).", "Our DFT code, r²SCAN single point with band energies (16 atoms, 54 k-points, bands at 4 k-points): 26 s on 4 vCPUs (AMD EPYC).", "Our DFT code, r²SCAN DFPT Γ-point phonons, permittivity and Born charges with their ground state (16 atoms, 48 k-points, 180-point k-mesh for the density and further k-points of its own for the field's response): 3.2 min on 16 vCPUs (AMD EPYC).", "pydefect, finite-size charge corrections, 73 runs: 1 to 4 s each on 4 vCPUs, summing to 3.0 min.", "Its runs, timed or not, include those on the perfect crystal, and the semilocal search for the defect's structures."]}}